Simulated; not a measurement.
{"film": "amorphous In–Ga oxide (In:Ga = 1:2)", "defect": "one added H", "series": "Added H atoms in amorphous In–Ga oxide (In:Ga = 1:2), from site to site", "method": "Plane-wave PAW DFT in our DFT code, at the one k-point (¼, ¼, ¼) and at the film's own fixed lattice. r²SCAN found the structures, with the middle of a smooth cutoff at 330 eV in the searches and then at 540 eV. HSE06, DD-PBE0 and HISS are single points at those structures, at 510 eV. DD-PBE0 has 1/ε∞ = 0.284 of exact exchange, by the film's calculated ε∞, and HISS is a double range-separated hybrid. An even number of electrons was relaxed without spin, and then tested for a lower magnetic state in r²SCAN, but in the hybrids only at saddles with a narrow gap. \"HSE06, relaxed\" is no single point, but has each structure converged again in HSE06. At each charge DFT relaxed starting structures about the site, and for a full shell that stayed there a learned potential proposed more. The lowest form at the site was taken, which needn't be the lowest in the cell. Where hops were searched, it then settled, step by step, into any lower minimum that it reaches with its electrons kept, either over less than 0.2 eV or, if that minimum is no hop away, by a way no higher than its lowest hop. Values are for the settled form unless they say otherwise. H was searched throughout one sphere, of radius 3.5 Å about an O, so its forms lie at different places. At +1 it's a hydroxyl. At −1 it was searched as H⁻ on metal, and separately as a hydroxyl beside two electrons that metals trap within 4.2 Å of the H, and a level takes the lower of those in each method unless it says otherwise. That second search mostly began by drawing two metals together as the O between them made way. It had no learned potential, hops or settling, so how fast its form arises is unknown, and charge 0 wasn't started from it. A hop moves an O or H by over 1.5 Å to another site, or changes what an H is bonded to. It keeps any trapped electrons at every minimum and saddle on its way, and in r²SCAN has a barrier back of at least 0.15 eV. Its barrier is r²SCAN's highest saddle over the start, with no zero-point energy or correction for images. Where it has several, those within 0.1 eV of that one were tested too, and some lower ones, as where its prefactor is large. Its rate adds the waiting time over any of them that lengthens the wait by a quarter or more in some method. An untested one may still be the slowest. A rate is along that one way, and counts no time in any minimum but the start. A hop's end may fall further. A single hop may be undone, so these aren't the activation energies of diffusion. Climbing-image nudged elastic bands (NEBs) ran towards the likeliest neighbouring minima. A saddle was sought at each hump, and any that converged was relaxed down both sides, until saddles, or NEBs with no hump, joined the two ends, or a few rounds had run. The lowest hops found are given, with each sort of end in turn. Rates are from harmonic transition-state theory with quantum modes and no thermal expansion, times Skodje and Truhlar's tunnelling factor for a parabolic barrier. A prefactor is one saddle's rate divided by exp(−barrier/kT), so it includes the zero-point energy, which the barrier leaves out. Every method's rate has r²SCAN's prefactor, in which any other mode within 15 cm⁻¹ of zero counts as 15. The modes are the whole cell's, at the lower cutoff. Structures and charges are r²SCAN's. In, Ga and Zn count as bonded to O within 2.65, 2.35 and 2.5 Å, and to H within 2.45, 2.2 and 2.25. A bond to O is broken or made if it passes that by 0.15 Å on both sides. Coordinates are in Å from the O, the vacant site, the H or the middle of two H.", "film's_making": "The film is modelled by 8 cubic, periodic and stoichiometric cells of 180 atoms, with no surface and no hydrogen of their own. A learned potential cooled each from a melt, at 10 K/ps from 1,900 to 700 K, at no pressure. r²SCAN relaxed the cells to zero pressure, though a cube keeps a shear stress of about 1 GPa, and aged them: it put a vacancy (neutral, and +2) or a proton at each O, or a hydride beside each metal atom, relaxed, undid that and relaxed again, and kept any form that was over 0.04 eV lower with no O–O or metal–metal bond. A wider search can still find lower ones. A sputtered or ALD film isn't made so, and its structure may differ.", "known_errors": "At 34 sites r²SCAN's search was repeated with twice the effort and another seed. Of their 50 lowest barriers, 37 stayed within 0.05 eV. The rest moved by a median of 24%, and three several-fold, mostly as the defect began in another form. At the full cutoff and with opposite finite differences, 12 hops' r²SCAN prefactors moved by 0.08 of a decade (root mean square; 20%), but the harmonic approximation itself wasn't tested. Converged again in cells eight times as large, in r²SCAN at the lower cutoff, 61 barriers moved by 0.10 eV (root mean square; 12% of their mean), and most where the defect rearranges the film widely. Nine more had saddles whose filled level lay over r²SCAN's conduction edge or within 0.3 eV of it, and at least four of those ionised. Even with their electrons kept at the defect, the nine fell by 25% on average (17% in HSE06 at those structures), and two by over 75%. At the same structures, 31 r²SCAN barriers differed in VASP by 0.05 eV (root mean square; 6%). Against the RPA at the same structures, 36 barriers of defects with H were on average 12% lower in r²SCAN, and 7 to 8% in HSE06 and DD-PBE0, while HISS's scattered by 12%. For 24 of bare vacancies, the root mean square difference was 5% in HSE06 and DD-PBE0, 10% in r²SCAN and 14% in HISS. ", "lab_check": "We found no measurement of single hops in a film, or of H⁻'s, so only H⁺'s long-range diffusion was tested. For H⁺ in crystalline In₂O₃, HSE06's diffusivity at 450 °C was 6 times the measured one, within our bar of 30 times, but its activation energy was 44% (0.21 eV) too high, which misses our bar of 25%. In amorphous InGaZnO₄, HSE06's diffusivity (a geometric mean of eight cells) was off from four measured ones by a factor of 12 (from the logarithms' root mean square), within the bar of 30, being about 12 times too low at 100 °C and 19 times too high at 400. Its activation energy was 54% (0.44 eV) over the slope through those four, which misses the bar of 25%, and the other methods' were 46 to 68% over. The search was widened after the first comparison, in which HSE06 had a factor of 14 and 61%. The four are from one study, by way of a later paper's figure, of films rich in H whose ratio we took to be 1:1:1, and don't lie on one line: deuterium's slope up to 200 °C is 0.89 eV, and H's from 300 °C is 1.29. In crystalline ZnO, where we set no bar as measured slopes disagree, HSE06's diffusivity at 300 °C was about 85 times two measured ones, which traps may lower. Models of films' anneals and transistors' drift that were built on like calculations have missed their tests against measurements.", "cell": {"atoms": "In24 Ga48 O108", "side_Å": 13.18, "film's_density_g/cm³": 5.82}, "site": "cell 8, site 115, an O that was chosen at random, apart from its cell's others", "charges": [{"charge": "+1", "start": {"hydrogen_is": "a hydroxyl", "hydrogen": [{"nearest_O_Å": 1.013, "next_O_Å": 1.65, "between_those_O_Å": 2.66, "nearest_O's_metals": "Ga at 1.85 Å (4 O), In at 2.35 Å (6 O), In at 2.49 Å (6 O)", "Bader_charge_e": 0.65}]}, "search": "32 relaxations at neighbouring places, 59 NEBs and 60 saddles", "hops": [{"hop": "the proton moves to another O", "saddles_on_the_way": 2, "H_moves_Å": [1.67], "film's_change": {"furthest_move": "O by 0.48 Å"}, "saddle": {"its_unstable_mode_moves_most": "H", "hydrogen": [{"nearest_O_Å": 1.259, "next_O_Å": 1.27, "between_those_O_Å": 2.51, "nearest_O's_metals": "Ga at 1.85 Å (4 O), In at 2.16 Å (6 O), In at 2.32 Å (6 O)", "Bader_charge_e": 0.63}], "atoms_within_3.5_Å_of_the_moving_H_xyz": "H 0.00 0.00 0.00; O 0.52 -0.86 0.76; O -0.24 0.93 -0.83; Ga 1.46 1.29 -1.42; O -0.67 -2.17 -0.95; Ga 1.53 0.08 2.00; O 0.23 1.34 2.22; O 2.32 -0.34 -1.45; In -0.96 -2.35 1.27; In 1.39 -2.40 -0.73; Ga -1.48 2.04 -1.71; O 3.07 0.56 0.98; O -2.49 -0.95 2.25", "imaginary_wavenumber_cm⁻¹": 1218}, "end": {"hydrogen_is": "a hydroxyl", "hydrogen": [{"nearest_O_Å": 0.996, "next_O_Å": 1.94, "between_those_O_Å": 2.92, "nearest_O's_metals": "Ga at 1.88 Å (4 O), In at 2.20 Å (6 O), In at 2.36 Å (6 O)", "Bader_charge_e": 0.64}]}, "end_over_the_start_eV": {"r²SCAN": 0.72, "HSE06": 0.85, "DD-PBE0": 0.88, "HISS": 1.02, "HSE06, relaxed": 0.86}, "barrier_eV": {"r²SCAN": 1.0, "HSE06": 1.15, "DD-PBE0": 1.2, "HISS": 1.38, "HSE06, relaxed": 1.17}, "barrier's_range_across_methods": {"eV": 0.39, "percent_of_their_mean": 33}, "zero-point_change_eV": -0.16, "rates": {"100 °C": {"prefactor_THz": 420.0, "log10_of_the_rate_per_second": {"r²SCAN": 1.2, "HSE06": -0.9, "DD-PBE0": -1.6, "HISS": -4.0, "HSE06, relaxed": -1.2}, "range_in_decades": 5.2, "H's_rate_over_D's": 4.8}, "250 °C": {"prefactor_THz": 89.0, "log10_of_the_rate_per_second": {"r²SCAN": 4.3, "HSE06": 2.9, "DD-PBE0": 2.4, "HISS": 0.6, "HSE06, relaxed": 2.7}, "range_in_decades": 3.7, "H's_rate_over_D's": 3.0}, "400 °C": {"prefactor_THz": 43.0, "log10_of_the_rate_per_second": {"r²SCAN": 6.2, "HSE06": 5.0, "DD-PBE0": 4.6, "HISS": 3.3, "HSE06, relaxed": 4.9}, "range_in_decades": 2.9, "H's_rate_over_D's": 2.3}}}, {"hop": "the proton moves to another O", "saddles_on_the_way": 2, "H_moves_Å": [2.31], "film's_change": {"furthest_move": "O by 0.62 Å", "move_over_0.5_Å": "3 O", "bonds_made": "1 In–O and 1 Ga–O"}, "saddle": {"its_unstable_mode_moves_most": "H", "hydrogen": [{"nearest_O_Å": 1.23, "next_O_Å": 1.27, "between_those_O_Å": 2.49, "nearest_O's_metals": "Ga at 1.86 Å (4 O), Ga at 1.86 Å (4 O)", "Bader_charge_e": 0.63}], "atoms_within_3.5_Å_of_the_moving_H_xyz": "H 0.00 0.00 0.00; O 0.72 0.87 0.49; O -0.93 -0.70 -0.52; Ga -0.25 2.33 -0.12; Ga -0.34 -2.46 -0.46; Ga -2.61 0.19 -0.21; O 0.74 -2.35 0.94; O -0.04 1.99 -1.95; Ga 2.55 1.18 0.35; O -2.02 1.97 0.21; Ga 1.39 1.00 -2.56; O 2.00 -0.75 -2.24; O -2.96 -0.15 1.63", "imaginary_wavenumber_cm⁻¹": 1107}, "end": {"hydrogen_is": "a hydroxyl", "hydrogen": [{"nearest_O_Å": 0.98, "next_O_Å": 2.12, "between_those_O_Å": 3.03, "nearest_O's_metals": "Ga at 1.94 Å (4 O), Ga at 2.08 Å (5 O), In at 2.27 Å (6 O)", "Bader_charge_e": 0.61}]}, "end_over_the_start_eV": {"r²SCAN": 1.0, "HSE06": 1.15, "DD-PBE0": 1.18, "HISS": 1.31, "HSE06, relaxed": 1.16}, "barrier_eV": {"r²SCAN": 1.35, "HSE06": 1.51, "DD-PBE0": 1.55, "HISS": 1.72, "HSE06, relaxed": 1.52}, "barrier's_range_across_methods": {"eV": 0.38, "percent_of_their_mean": 25}, "zero-point_change_eV": -0.15, "rates": {"100 °C": {"prefactor_THz": 640.0, "log10_of_the_rate_per_second": {"r²SCAN": -3.4, "HSE06": -5.5, "DD-PBE0": -6.1, "HISS": -8.5, "HSE06, relaxed": -5.8}, "range_in_decades": 5.1, "H's_rate_over_D's": 5.0}, "250 °C": {"prefactor_THz": 140.0, "log10_of_the_rate_per_second": {"r²SCAN": 1.1, "HSE06": -0.4, "DD-PBE0": -0.8, "HISS": -2.5, "HSE06, relaxed": -0.5}, "range_in_decades": 3.6, "H's_rate_over_D's": 2.9}, "400 °C": {"prefactor_THz": 66.0, "log10_of_the_rate_per_second": {"r²SCAN": 3.7, "HSE06": 2.5, "DD-PBE0": 2.2, "HISS": 0.9, "HSE06, relaxed": 2.4}, "range_in_decades": 2.8, "H's_rate_over_D's": 2.3}}}, {"hop": "the proton moves to another O", "saddles_on_the_way": 2, "at_the_highest": "H turns on its O", "H_moves_Å": [2.94], "film's_change": {"furthest_move": "O by 0.46 Å", "bonds_broken": "1 In–O"}, "saddle": {"its_unstable_mode_moves_most": "H", "hydrogen": [{"nearest_O_Å": 0.961, "next_O_Å": 2.41, "between_those_O_Å": 2.75, "nearest_O's_metals": "Ga at 1.83 Å (4 O), In at 2.16 Å (6 O)", "Bader_charge_e": 0.54}], "atoms_within_3.5_Å_of_the_moving_H_xyz": "H 0.00 0.00 0.00; O 0.45 0.14 -0.84; Ga -0.86 -0.37 -2.00; In -0.05 0.10 2.40; O 1.62 0.90 1.53; O -1.52 -1.08 1.53; In 2.45 -0.22 -0.12; O 1.42 -1.83 0.93; O -1.73 -1.89 -1.46; O -2.03 0.97 -2.22; In -2.99 0.38 1.24; Ga 0.86 -3.32 -0.01", "imaginary_wavenumber_cm⁻¹": 498}, "end": {"hydrogen_is": "a hydroxyl", "hydrogen": [{"nearest_O_Å": 1.016, "next_O_Å": 1.52, "between_those_O_Å": 2.43, "nearest_O's_metals": "Ga at 1.82 Å (4 O), In at 2.27 Å (6 O)", "Bader_charge_e": 0.6}]}, "end_over_the_start_eV": {"r²SCAN": 1.11, "HSE06": 1.12, "DD-PBE0": 1.13, "HISS": 1.17, "HSE06, relaxed": 1.13}, "barrier_eV": {"r²SCAN": 1.41, "HSE06": 1.45, "DD-PBE0": 1.46, "HISS": 1.53, "HSE06, relaxed": 1.46}, "barrier's_range_across_methods": {"eV": 0.12, "percent_of_their_mean": 8}, "zero-point_change_eV": -0.01, "rates": {"100 °C": {"prefactor_THz": 21.0, "log10_of_the_rate_per_second": {"r²SCAN": -5.7, "HSE06": -6.3, "DD-PBE0": -6.4, "HISS": -7.3, "HSE06, relaxed": -6.5}, "range_in_decades": 1.6, "H's_rate_over_D's": 1.2}, "250 °C": {"prefactor_THz": 23.0, "log10_of_the_rate_per_second": {"r²SCAN": -0.2, "HSE06": -0.6, "DD-PBE0": -0.7, "HISS": -1.4, "HSE06, relaxed": -0.7}, "range_in_decades": 1.2, "H's_rate_over_D's": 1.2}, "400 °C": {"prefactor_THz": 26.0, "log10_of_the_rate_per_second": {"r²SCAN": 2.9, "HSE06": 2.5, "DD-PBE0": 2.5, "HISS": 2.0, "HSE06, relaxed": 2.5}, "range_in_decades": 0.9, "H's_rate_over_D's": 1.2}}}], "notes": ["It also shifts to and from a neighbouring place, over less than 0.2 eV and with too low a barrier back to count as a hop."]}, {"charge": "−1", "start": {"hydrogen_is": "H on metal", "hydrogen": [{"nearest_O_Å": 2.506, "its_metals": "Ga at 1.80 Å (4 O), In at 2.09 Å (5 O), In at 2.38 Å (5 O)", "Bader_charge_e": -0.49}]}, "search": "22 relaxations at neighbouring places, 14 NEBs and 21 saddles", "ionising": "It can give electrons to the conduction band, as it becomes a hydroxyl. In r²SCAN the lowest such way found has its top 1.26 eV over the start. That is only an upper bound, and has no rate, since the band lies well over its true edge at this k-point.", "hops": [{"hop": "from H on metal to a hydroxyl", "saddles_on_the_way": 2, "H_moves_Å": [3.67], "film's_change": {"furthest_move": "O by 1.48 Å", "move_over_0.5_Å": "3 O and 1 In", "bonds_broken": "2 In–O and 1 Ga–O", "bonds_made": "2 In–O and 1 Ga–O"}, "saddle": {"its_unstable_mode_moves_most": "H", "hydrogen": [{"nearest_O_Å": 1.421, "next_O_Å": 2.7, "between_those_O_Å": 3.55, "nearest_O's_metals": "In at 2.09 Å (5 O), In at 2.11 Å (6 O), In at 2.35 Å (5 O)", "its_metals": "In at 1.82 Å (5 O), In at 2.21 Å (5 O)", "Bader_charge_e": -0.08}], "atoms_within_3.5_Å_of_the_moving_H_xyz": "H 0.00 0.00 0.00; O -0.98 0.67 0.78; In 1.15 -1.19 -0.77; In -1.90 -0.69 -0.90; In 0.27 2.32 1.08; O -0.74 -2.43 -0.93; O 1.98 -2.00 1.26; O -2.20 1.11 -1.90; O 3.04 -0.28 -0.75; In -2.67 0.30 1.99; O 2.25 2.46 0.40; O -0.23 -0.98 3.28; O 1.56 -0.97 -2.91", "imaginary_wavenumber_cm⁻¹": 799}, "end": {"hydrogen_is": "a hydroxyl", "hydrogen": [{"nearest_O_Å": 0.973, "next_O_Å": 2.04, "between_those_O_Å": 2.82, "nearest_O's_metals": "In at 2.13 Å (5 O), In at 2.21 Å (6 O), In at 2.62 Å (5 O)", "Bader_charge_e": 0.58}], "trapped_electrons": {"of_the_highest_filled_level": "In with 4 O has 24% (and gains 0.76 e), In with 5 O has 12% (and gains 0.31 e)", "closest_of_those_metals": "In–In at 2.77 Å, against 3.11 in the perfect film"}}, "end_over_the_start_eV": {"r²SCAN": 0.3, "HSE06": 0.01, "DD-PBE0": -0.02, "HISS": -0.14, "HSE06, relaxed": 0.01}, "barrier_eV": {"r²SCAN": 1.19, "HSE06": 1.03, "DD-PBE0": 1.01, "HISS": 0.9, "HSE06, relaxed": 1.03}, "barrier's_range_across_methods": {"eV": 0.29, "percent_of_their_mean": 28}, "zero-point_change_eV": 0.0, "rates": {"100 °C": {"prefactor_THz": 15.0, "log10_of_the_rate_per_second": {"HSE06": -0.7, "DD-PBE0": -0.5, "HISS": 1.0, "HSE06, relaxed": -0.8}, "range_in_decades": 1.7, "H's_rate_over_D's": 2.2}, "250 °C": {"prefactor_THz": 13.0, "log10_of_the_rate_per_second": {"HSE06": 3.2, "DD-PBE0": 3.4, "HISS": 4.4, "HSE06, relaxed": 3.2}, "range_in_decades": 1.2, "H's_rate_over_D's": 1.7}, "400 °C": {"prefactor_THz": 12.0, "log10_of_the_rate_per_second": {"HSE06": 5.4, "DD-PBE0": 5.5, "HISS": 6.3, "HSE06, relaxed": 5.4}, "range_in_decades": 0.9, "H's_rate_over_D's": 1.5}}, "notes": ["At the saddle, in r²SCAN, the highest filled level lies over the conduction edge or within 0.3 eV of it, so in a larger cell the band may take its electrons."]}, {"hop": "H moves among the metals", "saddles_on_the_way": 1, "H_moves_Å": [2.98], "film's_change": {"furthest_move": "O by 1.84 Å", "move_over_0.5_Å": "4 O and 1 Ga", "bonds_broken": "1 Ga–O", "bonds_made": "1 In–O and 1 Ga–O"}, "saddle": {"its_unstable_mode_moves_most": "O", "hydrogen": [{"nearest_O_Å": 2.552, "its_metals": "Ga at 1.62 Å (4 O)", "Bader_charge_e": -0.45}], "moving_O's_metals": "Ga at 1.87 Å (4 O), In at 2.07 Å (6 O), In at 2.35 Å (6 O)", "atoms_within_3.5_Å_of_the_moving_O_xyz": "O 0.00 0.00 0.00; Ga -1.07 0.59 -1.41; In 1.97 0.59 0.23; In -0.31 0.38 2.29; O 1.09 -1.24 1.75; Ga 0.39 -2.42 0.48; H -0.26 1.95 -1.75; O -2.16 -1.06 -1.09; O 1.24 1.67 1.93; O -2.13 -0.56 2.03; O -0.60 -0.34 -3.03; O -0.34 -3.13 -1.10; O 2.95 0.33 -1.69", "imaginary_wavenumber_cm⁻¹": 121}, "end": {"hydrogen_is": "H on metal", "hydrogen": [{"nearest_O_Å": 2.519, "its_metals": "Ga at 1.67 Å (4 O)", "Bader_charge_e": -0.47}]}, "end_over_the_start_eV": {"r²SCAN": 1.14, "HSE06": 1.09, "DD-PBE0": 1.09, "HISS": 1.05, "HSE06, relaxed": 1.1}, "barrier_eV": {"r²SCAN": 1.39, "HSE06": 1.36, "DD-PBE0": 1.37, "HISS": 1.37, "HSE06, relaxed": 1.37}, "barrier's_range_across_methods": {"eV": 0.02, "percent_of_their_mean": 2}, "zero-point_change_eV": 0.01, "rates": {"100 °C": {"prefactor_THz": 5.6, "log10_of_the_rate_per_second": {"r²SCAN": -6.0, "HSE06": -5.7, "DD-PBE0": -5.7, "HISS": -5.7, "HSE06, relaxed": -5.7}, "range_in_decades": 0.3, "H's_rate_over_D's": 0.9}, "250 °C": {"prefactor_THz": 7.1, "log10_of_the_rate_per_second": {"r²SCAN": -0.5, "HSE06": -0.3, "DD-PBE0": -0.3, "HISS": -0.3, "HSE06, relaxed": -0.3}, "range_in_decades": 0.2, "H's_rate_over_D's": 0.9}, "400 °C": {"prefactor_THz": 8.0, "log10_of_the_rate_per_second": {"r²SCAN": 2.5, "HSE06": 2.7, "DD-PBE0": 2.7, "HISS": 2.7, "HSE06, relaxed": 2.7}, "range_in_decades": 0.2, "H's_rate_over_D's": 0.9}}}]}], "note_on_the_runs": "A run of rough relaxations has up to four, with the time of all and the steps of the longest.", "run_times": ["rough r²SCAN relaxations of a search, in our DFT code, 10 runs (181 atoms): 155 to 527 s each on 8 vCPUs (AMD EPYC).", "rough r²SCAN bands, with their saddles and descents, in our DFT code, 73 runs (181 atoms): 89 to 3,640 s each on 8 vCPUs (AMD EPYC, Intel Xeon).", "rough r²SCAN relaxations of a search, in our DFT code, 5 runs (181 atoms): 156 to 764 s each on 4 vCPUs (AMD EPYC, Intel Xeon).", "r²SCAN saddle search and single point, in our DFT code, 6 runs (181 atoms): 253 to 684 s each on 8 vCPUs (AMD EPYC).", "single points in HSE06, DD-PBE0, HISS, with the search for lower states, in our DFT code, 5 runs (181 atoms): 906 to 4,150 s each on 16 vCPUs (AMD EPYC, Intel Xeon).", "HSE06 saddle search and single point, in our DFT code, 3 runs (181 atoms): 1,101 to 2,128 s each on 16 vCPUs (AMD EPYC, Intel Xeon).", "r²SCAN relaxation and single point, in our DFT code, 5 runs (181 atoms): 264 to 513 s each on 8 vCPUs (AMD EPYC, Intel Xeon).", "HSE06 relaxation and single point, in our DFT code (181 atoms): 479 s on 16 vCPUs (AMD EPYC).", "the whole cell's rough r²SCAN force constants, by finite differences, in our DFT code, 5 runs (181 atoms): 13,499 to 29,384 s each on 4 vCPUs (AMD EPYC, Intel Xeon).", "single points in HSE06, DD-PBE0, HISS, with the search for lower states, in our DFT code, 5 runs (181 atoms): 44 to 60 s each on one H100.", "HSE06 relaxation and single point, in our DFT code, 4 runs (181 atoms): 26 to 29 s each on one H100.", "HSE06 saddle search and single point, in our DFT code, 2 runs (181 atoms): 32 to 38 s each on one H100.", "the whole cell's rough r²SCAN force constants, by finite differences, in our DFT code, 2 runs (181 atoms): 262 to 273 s each on one H100."]}